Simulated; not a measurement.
{"formula": "CaY2O4", "space_group": "Cmcm", "property": "point defect", "of": {"defect": "Cl on O's site", "site": ["O", "8f", 0, 0.2673, 0.6133]}, "method": {"name": "HSE06 supercell at one k-point, with the atoms held where r²SCAN left them after a search in PBEsol, and corrected for its size", "program": "VASP 6.6.1, with our DFT code for the band gap and the permittivities, and pydefect 0.10.1 for the correction"}, "notes": ["Charges from +1 to −1 were calculated, in a supercell of 70 atoms whose images lie 9.9 Å apart. There, at one mean-value k-point, away from Γ, VASP relaxed twelve defect structures with PBEsol, and then, with r²SCAN, the best at each charge that the defect held. A relaxation stops, often at its first step in the second functional, once it is predicted to gain under 4 meV more in the first or 8 meV in the second, and that gain is counted. One that runs out of steps may have up to 50 meV left. The size correction (after Kumagai and Oba) uses a static permittivity of 17 to 45 by axis. Of three sites it is on the one that is lowest at a charge of +1, by 0.16 and 0.75 eV in PBEsol. Its other charges were started only there, and on another site its levels may differ.", "Only the nearest neighbours are listed, so longer bonds may be left out.", "The remaining notes are on the crystal's structure and ground state.", "The gap in r²SCAN is typically 20 to 30% too narrow, by our tests."], "caution": "Some of these results are doubtful; see the notes after them.", "structure": {"cell": {"a": 3.299, "b": 10.991, "c": 10.884}, "sites": [["Ca", "4c", 0, 0.1122, 0.25], ["Y", "8f", 0, 0.3677, 0.0745], ["O", "4a", 0, 0, 0], ["O", "4c", 0, 0.4673, 0.25], ["O", "8f", 0, 0.2673, 0.6133]], "relaxed_in": "r²SCAN", "starting_structure": "a calculated one from the Materials Project"}, "values": {"host_band_gap_eV": 4.72, "stable_charges": [1, 0], "further_charges_may_be_stable": true, "transition_levels": [{"charges": "+1/0", "above_valence_band_eV": null, "below_conduction_band_eV": null}]}, "ground_state": {"method": "r²SCAN", "program": "our DFT code", "energy_above_hull_meV_per_atom": 74, "magnetic_order": "none"}, "notes_on_the_results": {"notes": ["VASP then ran HSE06 on two of the defect's structures and on the perfect cell, with the atoms held. Those are the states that were stable in r²SCAN or might become so, and the hybrid hasn't tested any other charge. The valence-band top is the perfect cell's highest level, moved by r²SCAN's step from its k-point to the true top, and the gap of 4.7 eV is HSE06's by our DFT code.", "As the Fermi level rises through the gap, the defect's charge goes from +1 to 0. (+1/0) isn't settled: at a charge of 0, the search for a trapped electron found only one that has at most a quarter of its orbital on any one atom, and whose depth this method can't give. Such a carrier can still be a small polaron that one atom shares with its neighbours. By r²SCAN or r²SCAN+rVV10, with the self-interaction taken out, most that we examined had over two thirds of their orbital on seven atoms. It isn't known whether the defect can turn negative.", "Counting from the valence-band top, the study from r²SCAN's energies, in the same gap, has (+1/0) not settled.", "At a charge of +1, it has 3 Y at 2.66 to 2.70 Å, 2 Ca at 2.68 Å and 4 O at 2.80 to 3.18 Å, where O had 3 Y at 2.26 to 2.32 Å, 2 Ca at 2.59 Å and 3 O at 2.99 Å, and lies 0.3 Å off the site.", "In HSE06 some of the charge is in a band at a charge of 0, so that state is left out.", "At a charge of −1 the extra electrons spread widely from each of the search's usual starting structures that settled in PBEsol, whose conduction band lies too low. So four distorted starting structures were relaxed again at a k-point where that band lies 0.67 eV higher. None gave a settled structure with those electrons localised in the gap. A DX centre isn't ruled out.", "These further numbers aren't settled. A state at a charge of 0 isn't counted, since some of the charge is in a band. If it is counted, then by HSE06's own states, at +1 and 0, (+1/0) lies 0.03 eV inside the conduction band. The energy of an electron in a wide orbital depends on the cell. At its one k-point, the perfect crystal's lowest empty level lies 0.35 eV above the conduction-band bottom, and the electron gains up to 0.13 eV by exchange with itself.", "HSE06 often makes so wide a gap too narrow, by a few tenths of an eV or, in the widest, by over 2 eV, so levels may lie further from one edge or both than is given, and one just inside the true gap may be missed.", "The remaining notes are on the crystal's structure and ground state.", "Another structure of this formula, one from the Materials Project in space group Fd-3m, lies 17 meV per atom below the crystal."], "on_the_method": {"known_error": "Twenty donors' levels were 0.13 eV from measured ones on average, but the eight deeper than 0.1 eV were 0.3 off and the worst 1.2."}}, "run_times": {"this_property": ["Our DFT code, r²SCAN single point (14 atoms, 81 k-points): 7 s on 4 vCPUs (AMD EPYC).", "Our DFT code, HSE06 single point (14 atoms, 24 k-points): 10 s on 16 vCPUs (AMD EPYC).", "Our DFT code, r²SCAN single point with band energies (14 atoms, 96 k-points, bands at 4 k-points): 7 s on 4 vCPUs (AMD EPYC).", "Our DFT code, r²SCAN DFPT Γ-point phonons, permittivity and Born charges with their ground state (14 atoms, 81 k-points, further k-points of its own for the field's response): 35 s on 16 vCPUs (AMD EPYC).", "pydefect, finite-size charge corrections, 18 runs: 2 to 3 s each on 4 vCPUs (AMD EPYC), summing to 44 s.", "Its runs, timed or not, include those on the perfect crystal, and the semilocal search for the defect's structures."]}}